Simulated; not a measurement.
{"formula": "GdNi2Sn2", "space_group": "P4/nmm", "property": "plasma frequency and Fermi velocity", "method": {"name": "r²SCAN", "program": "The DFT code and BoltzTraP2 26.3.1", "known_error": "In our tests on 28 metals, its plasma frequencies missed the measured ones by 13% in the median and were mostly too high, most of all in the magnets Fe and FeSn, at 1.7 and 2.6 times the measured."}, "notes": ["BoltzTraP2 interpolated the bands from 4585 irreducible k-points. The sums over the Fermi surface are at 300 K, without spin–orbit coupling. The plasma frequency is Drude's, unscreened. All electrons are taken to have one mean free path λ, which isn't calculated. Correlations that make electrons heavier are left out.", "These are the figures of the magnetic order that is given, and can change much with that order.", "The remaining notes are on the crystal's structure and ground state.", "r²SCAN can choose the wrong magnetic order in a metal."], "values": {"plasma_frequency_eV": 3.82, "rms_fermi_velocity_1e5_m_per_s": 4.6, "resistivity_times_mean_free_path_1e-16_ohm_m2": 16.6, "lowest_plasma_frequency_eV": 3.82, "highest_plasma_frequency_eV": 3.83, "resistivity_times_mean_free_path_along_best_axis_1e-16_ohm_m2": 16.1, "resistivity_times_mean_free_path_along_worst_axis_1e-16_ohm_m2": 17.6}, "structure": {"origin_choice": 2, "cell": {"a": 4.365, "c": 10.104}, "sites": [["Gd", "2c", 0.25, 0.25, 0.2373], ["Ni", "2a", 0.75, 0.25, 0], ["Ni", "2c", 0.25, 0.25, 0.629], ["Sn", "2b", 0.75, 0.25, 0.5], ["Sn", "2c", 0.25, 0.25, 0.8741]], "relaxed_in": "r²SCAN", "starting_structure": "a calculated one from the Open Quantum Materials Database"}, "ground_state": {"method": "r²SCAN", "program": "dft", "energy_above_hull_meV_per_atom": 0, "magnetic_order": "antiferromagnetic"}, "notes_on_the_results": {"notes": ["The plasma frequency is 3.82 eV in the ab plane and 3.83 along c, with a root mean square of 3.82. On their own k-mesh, these sums have 0.51 states per eV and atom at the Fermi level.", "The resistivity times λ is 16.1 × 10⁻¹⁶ Ω m² in the ab plane and 17.6 along c, with a harmonic mean of 16.6."]}, "run_times": {"this_property": ["r²SCAN single point with band energies, 28 runs (20 atoms, 256 k-points, spin-polarised): from 58 s (bands at 50 k-points) to 3.4 min (bands at 339 k-points) on 16 vCPUs (AMD EPYC), summing to 70 min.", "BoltzTraP2, band interpolation and Boltzmann transport, 5 runs (20 atoms): from 5 s (28 bands, 50 irreducible k-points) to 21 s (28 bands, 1,694 irreducible k-points) on 4 vCPUs (Intel Xeon), summing to 45 s.", "BoltzTraP2, band interpolation and Boltzmann transport (20 atoms, 28 bands, 4,585 irreducible k-points): 96 s on 32 vCPUs (AMD EPYC).", "Together these used 19 vCPU-hours."]}}